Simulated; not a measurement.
{"formula": "Na3Sr2EuSb2As", "space_group": "Amm2", "property": "band gap", "method": {"name": "HSE06, without phonons or spin–orbit coupling", "program": "our DFT code", "known_error": "In our tests on three rock-salt chalcogenides of divalent europium, HSE06's gap was 1 to 1.5 eV narrower than the measured one, and we have no test on its other compounds."}, "notes": ["With divalent europium this gap depends on the code: VASP's is usually about 0.3 eV narrower than our DFT code's.", "HSE06 with spin–orbit coupling isn't set up here for magnets.", "Spin–orbit coupling, which is left out, may change this gap.", "The remaining notes are on the crystal's structure and ground state.", "r²SCAN can make the volume of a compound of divalent Eu 5% too small.", "r²SCAN puts europium's filled 4f states too high, so the real gap may be much wider than r²SCAN's.", "The ground state's two gaps alone don't show whether spin–orbit coupling has inverted the bands.", "r²SCAN+rVV10 can choose the wrong magnetic order, or give one to a crystal that really has none."], "caution": "The crystal's structure or ground state is in some doubt; see the notes after the results.", "structure": {"cell": {"a": 4.734, "b": 13.917, "c": 8.078}, "sites": [["Na", "2a", 0, 0, 0], ["Na", "4d", 0, 0.1171, 0.3513], ["Sr", "4e", 0.5, 0.2016, 0.031], ["Eu", "2b", 0.5, 0, 0.6326], ["Sb", "4d", 0, 0.1645, 0.7322], ["As", "2b", 0.5, 0, 0.2391]], "relaxed_in": "r²SCAN+rVV10", "starting_structure": "a calculated one from the Open Quantum Materials Database"}, "values": {"band_gap_eV": 1.46, "gap_type": "direct", "valence_top_at": "Γ", "conduction_bottom_at": "Γ", "least_direct_gap_eV": 1.46, "band_gap_with_spin_orbit_eV": null}, "ground_state": {"method": "r²SCAN+rVV10", "program": "our DFT code", "energy_above_hull_meV_per_atom": 23, "band_gap_eV": 0.3, "band_gap_with_spin_orbit_eV": 0.08, "magnetic_order": "ferromagnetic", "kind_of_order_is_decided_in_this_method": false}, "notes_on_the_results": {"notes": ["Both edges belong to the majority spin.", "The remaining notes are on the crystal's structure and ground state.", "The magnetic order is undecided, since the lowest states are too close to rank with confidence.", "The gap depends on the order: in r²SCAN+rVV10 and on the same k-points, another state, with opposed spins and no net moment, has a gap that is 0.10 eV wider."]}, "run_times": {"this_property": ["Our DFT code, HSE06 single point with band energies (9 atoms, 45 k-points, bands at 6 k-points, spin-polarised): 28 s on 16 vCPUs (AMD EPYC)."]}}